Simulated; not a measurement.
{"formula": "Mn3Ni9Ga4", "space_group": "P4/mmm", "property": "electric field gradients and quadrupole couplings", "method": {"name": "r²SCAN", "program": "our DFT code", "known_error": "In our tests on 74 crystals, none a known magnet or with a U, 83 quadrupole couplings lay typically 10% from the measured ones, but small ones can be far off, and in four salts with nearly degenerate d orbitals Fe's Mössbauer splittings were mostly 1.6 to 3 times too large."}, "notes": ["The gradients are for atoms at rest. Vzz is the tensor's principal value of largest size. A coupling is the size of eQVzz/h, for the isotope's tabulated quadrupole moment Q (Stone, IAEA, INDC(NDS)-0833, 2021). A site's number counts its element's sites in the structure's order.", "The gradients are those of the magnetic state, whose order, uneven filling of the orbitals or slight distortion can give a site a gradient or an asymmetry that the structure's symmetry forbids. Where it makes a site's atoms differ, the largest is given. An NQR line leaves out the hyperfine field of that order, which would split it.", "The remaining notes are on the crystal's structure and ground state.", "r²SCAN can give a metal moments that are too large, or that the real one lacks, and can choose the wrong order."], "caution": "Some of these results are doubtful; see the notes after them.", "values": {"sites": {"Mn1": {"Vzz_1e21_V_per_m2": null}, "Mn2": {"Vzz_1e21_V_per_m2": -0.69, "asymmetry": 0.77, "isotope": "55Mn", "quadrupole_coupling_size_MHz": 5.51, "highest_NQR_line_MHz": 1.52}, "Ni1": {"Vzz_1e21_V_per_m2": -0.72, "asymmetry": 0.0, "isotope": "61Ni", "quadrupole_coupling_size_MHz": 2.82, "highest_NQR_line_MHz": 1.41}, "Ni2": {"Vzz_1e21_V_per_m2": -1.23, "asymmetry": 0.49, "isotope": "61Ni", "quadrupole_coupling_size_MHz": 4.83, "highest_NQR_line_MHz": 2.51}, "Ga1": {"Vzz_1e21_V_per_m2": 1.24, "asymmetry": 0.0, "Vzz_axis": "along c", "isotope": "69Ga", "quadrupole_coupling_size_MHz": 5.13, "highest_NQR_line_MHz": 2.57}, "Ga2": {"Vzz_1e21_V_per_m2": 0.61, "asymmetry": 0.0, "Vzz_axis": "along c", "isotope": "69Ga", "quadrupole_coupling_size_MHz": 2.53, "highest_NQR_line_MHz": 1.27}, "Ga3": {"Vzz_1e21_V_per_m2": -1.02, "asymmetry": 0.02, "Vzz_axis": "at right angles to c (towards a neighbouring Mn)", "isotope": "69Ga", "quadrupole_coupling_size_MHz": 4.22, "highest_NQR_line_MHz": 2.11}}}, "structure": {"cell": {"a": 5.39, "c": 6.478}, "sites": [["Mn", "1a", 0, 0, 0], ["Mn", "2e", 0, 0.5, 0.5], ["Ni", "1c", 0.5, 0.5, 0], ["Ni", "8r", 0.2544, 0.2544, 0.2476], ["Ga", "1b", 0, 0, 0.5], ["Ga", "1d", 0.5, 0.5, 0.5], ["Ga", "2f", 0, 0.5, 0]], "relaxed_in": "r²SCAN", "starting_structure": "a calculated one from the Materials Project"}, "ground_state": {"method": "r²SCAN", "program": "our DFT code", "energy_above_hull_meV_per_atom": 7, "magnetic_order": "ferromagnetic"}, "notes_on_the_results": {"notes": ["In 10²¹ V/m², Vzz comes out as −0.02 (asymmetry 0.00) at Mn1. That isn't given as a value, since it changes much with the k-points.", "At Ga2, a coarser mesh of k-points changes the gradient by 8%.", "At Ga3, a coarser mesh of k-points changes the gradient by 6%.", "By Löwdin's projections, Ga1's p orbital along the axis of Vzz holds 0.98 electrons, and the two across it 0.97 each on average; Ga2's p orbital along the axis of Vzz holds 0.98 electrons, and the two across it 0.98 each on average; Ga3's p orbital along the axis of Vzz holds 0.97 electrons, and the two across it 0.96 each on average. These counts move charge from anions to cations, so they compare only between sites with like neighbours, and to about 0.03 electron. In our tests an imbalance of under 0.2 electron followed the gradient poorly.", "The gradient at Ni1 and Ni2 is less sure than the known error says. In our repeats of gradients over 0.3 × 10²¹ V/m² that passed our other checks, our DFT code's and VASP's sizes differed by over a quarter at 17 of 48 sites of Ni and 12 of 44 of Ir, against 4% of all others.", "At Mn2, Ni1 and Ni2, a coarser mesh of k-points may change the gradient by up to a quarter, or by 0.04 × 10²¹ V/m² where it is small."]}, "run_times": {"this_property": ["Our DFT code, r²SCAN single point with electric field gradients, 2 runs (16 atoms, spin-polarised): 40 s (972 k-points) and 52 s (490 k-points) on 16 vCPUs.", "Our DFT code, r²SCAN single point (16 atoms, 490 k-points, spin-polarised): 72 s on 16 vCPUs (Intel Xeon).", "Together these used 44 vCPU-minutes."]}}